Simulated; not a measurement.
{"material": "amorphous Ge₃₆As₃₃Se₃₁", "family": "selector and phase-change alloys", "design": {"base": "Se", "second": "As", "second_percent": 33, "third": "Ge", "third_percent": 36, "fourth": null, "fourth_percent": 0}, "nominal_atomic_percent": {"As": 33.0, "Ge": 36.0, "Se": 31.0}, "method": "One cell of this glass, which learned potentials quenched from the melt and DFT then relaxed. One cell's values scatter about the glass's. The melts were cooled under a load, which was chosen to bring six trial glasses near their measured densities. So fast a quench leaves more disorder than a real glass has, and the composition may really crystallise or unmix. VASP then calculated the cells in r²SCAN+rVV10 at one k-point, without spin. A cell counts as relaxed if no force is over 0.15 eV/Å. A learned potential proposes how the ions follow a strain or a field, and directions in which it slides are pinned. That can leave one cell's modulus a fifth too high. The moduli are Voigt's averages, an upper bound. Neighbours are counted within 0.4 Å of the sum of their covalent radii but not across four-membered rings, and their means are over the atoms. The mean bond length averages each kind of bond's median. The formation energy is from the elements' crystals and molecules, whose runs had their own cutoff and k-meshes, with no correction. The electrons' responses are plain r²SCAN's. The spectrum is of independent electrons on a finer mesh, with the empty bands raised by HSE06's shift. Tauc's line is fitted where α is 100,000 to 400,000 per cm. The index is at 1550 nm, from that spectrum alone. The index leaves out the defects' absorption, below the Tauc gap or under 0.25 eV in r²SCAN. A nearly gapless cell's index can be a fifth from the others'.", "check_against_measurements": {"summary": "Against measurements on chalcogenide films and glasses, this method's mean error, and its root-mean-square error in a change, were: density 3% low and 4% (32 cases, and 1 with no value); Young's modulus 14% low and 20% (32 cases); index 7% high and 11% (18 cases); dielectric constant κ 4% high and 24% (8 cases, and 2 with no value); Tauc gap 22% low and 29% (27 cases). Over amorphous materials of all sorts, they were 1% high and 2% for 50 bond lengths, and 1% high and 13% for 53 coordination numbers. Between like materials the Tauc gap did no better than predicting no change. There were too few cases to judge dielectric constant κ. No formation energy or thermal conductivity was compared.", "properties": {"density": {"bar": "met", "least_change_taken_as_resolved": "10%"}, "Young's modulus": {"bar": "missed, with an error in a change of 20%, against a bar of 13% and 44% for predicting no change", "least_change_taken_as_resolved": "22%"}, "refractive index": {"bar": "missed, with an error in a change of 11%, against a bar of 3.5% and 22% for predicting no change", "least_change_taken_as_resolved": "13%"}, "mean bond length": {"bar": "missed, with an error in a change of 2.7% among films, against a bar of 2% and 22% for predicting no change", "least_change_taken_as_resolved": "4%"}, "mean coordination number": {"bar": "missed, with an error in a change of 13% (15% among films), against a bar of 10% and 69% for predicting no change", "least_change_taken_as_resolved": "17%"}}, "failed": {"Tauc gap, between like materials": "an error in a change of 29%, against a bar of 9% and 24% for predicting no change"}}, "atoms_in_the_cell": {"As": 34, "Ge": 37, "Se": 32}, "density_g_per_cm3": 4.767, "youngs_modulus_gpa": 36.315, "mean_coordination": 3.068, "mean_bond_length_angstrom": 2.463, "formation_energy_ev_per_atom": -0.031, "static_dielectric_constant": 19.649, "refractive_index": 3.946, "tauc_gap_ev": 0.672, "bulk_modulus_gpa": 26.738, "shear_modulus_gpa": 14.256, "electronic_dielectric_constant": 13.598, "hse06_gap_between_levels_at_gamma_ev": 0.556, "failures": [], "structure_from_the_learned_potential": {"cubic_cell_side_angstrom": 13.966, "positions_angstrom": {"As": [[9.656, 7.855, 5.718], [0.206, 9.375, 10.096], [2.723, 5.929, 3.311], [6.326, 9.274, 10.846], [4.249, 12.515, 9.635], [5.94, 0.055, 10.701], [12.34, 9.074, 1.463], [4.654, 7.417, 2.962], [9.342, 4.069, 6.405], [13.56, 1.422, 12.587], [2.044, 13.279, 11.871], [2.157, 10.72, 0.868], [7.907, 12.749, 9.767], [3.064, 13.506, 3.62], [11.107, 5.852, 6.306], [3.655, 5.448, 5.572], [13.139, 7.733, 3.403], [11.389, 3.69, 10.271], [7.341, 5.503, 6.325], [5.529, 3.954, 1.172], [11.435, 6.389, 8.737], [2.803, 9.641, 7.414], [1.698, 0.712, 1.699], [4.378, 7.946, 0.582], [5.723, 4.182, 5.028], [2.942, 2.883, 12.383], [6.57, 3.974, 10.561], [3.671, 11.356, 5.898], [6.191, 11.084, 9.123], [13.719, 12.944, 12.742], [5.654, 11.03, 12.498], [4.363, 4.8, 11.46], [3.339, 3.741, 2.287], [9.437, 3.008, 9.016]], "Ge": [[11.333, 10.651, 3.038], [10.366, 7.663, 12.252], [11.728, 2.476, 1.884], [10.372, 5.172, 11.908], [1.846, 4.001, 0.362], [4.354, 1.624, 6.047], [6.499, 5.547, 8.628], [0.512, 12.611, 1.089], [6.254, 9.601, 0.518], [5.889, 10.728, 6.634], [3.595, 13.399, 7.355], [8.869, 9.482, 11.228], [5.795, 2.008, 9.261], [0.313, 0.764, 6.32], [13.769, 7.174, 8.816], [3.062, 10.99, 12.512], [2.048, 4.008, 7.205], [12.771, 12.684, 2.938], [5.262, 5.83, 13.579], [3.095, 0.719, 13.63], [8.063, 13.466, 7.405], [3.949, 12.124, 1.792], [0.885, 9.006, 6.087], [11.651, 9.089, 4.942], [10.931, 1.251, 8.27], [8.271, 4.237, 12.889], [6.189, 5.471, 2.949], [10.304, 7.733, 0.821], [0.005, 2.388, 0.837], [13.843, 6.191, 12.29], [11.255, 1.638, 11.709], [9.882, 8.17, 8.131], [8.812, 9.757, 0.673], [9.554, 2.908, 0.682], [9.407, 4.151, 3.863], [4.213, 7.667, 6.737], [1.445, 1.701, 10.445]], "Se": [[4.384, 6.658, 8.876], [3.473, 2.565, 8.861], [5.748, 10.838, 2.537], [1.051, 9.24, 3.753], [1.774, 2.343, 5.256], [0.726, 6.671, 6.636], [8.404, 2.295, 2.73], [5.102, 13.712, 0.362], [13.836, 12.738, 5.085], [7.503, 6.543, 13.206], [12.228, 4.951, 13.495], [1.586, 6.347, 13.916], [12.823, 9.911, 6.888], [10.225, 13.777, 6.552], [9.907, 10.303, 9.19], [0.795, 5.45, 10.234], [8.467, 6.138, 2.837], [12.849, 8.426, 11.986], [6.362, 8.503, 6.067], [11.103, 0.359, 2.809], [6.872, 1.609, 7.106], [11.788, 4.22, 3.469], [8.314, 6.837, 9.474], [5.097, 0.622, 3.89], [9.478, 0.974, 13.154], [11.478, 13.816, 10.119], [1.285, 13.471, 8.112], [9.083, 11.212, 2.549], [9.255, 11.256, 12.781], [12.775, 2.372, 7.208], [2.359, 9.076, 11.132], [7.577, 11.977, 5.622]]}}, "structure_relaxed_by_dft": {"cubic_cell_side_angstrom": 13.932, "positions_angstrom": {"As": [[9.609, 7.775, 5.681], [0.962, 9.475, 9.471], [2.687, 5.925, 3.372], [6.297, 9.158, 10.91], [4.174, 12.346, 9.558], [5.791, 13.894, 10.66], [12.377, 9.113, 1.371], [4.594, 7.409, 2.971], [9.337, 4.005, 6.411], [13.524, 1.389, 12.441], [2.085, 13.215, 11.892], [2.133, 10.766, 0.906], [7.751, 12.632, 9.75], [3.254, 13.297, 3.899], [11.084, 5.825, 6.334], [3.683, 5.342, 5.585], [13.199, 7.766, 3.299], [11.349, 3.727, 10.225], [7.352, 5.491, 6.3], [5.502, 3.933, 1.219], [11.479, 6.488, 8.752], [2.66, 9.608, 7.591], [1.645, 0.816, 1.741], [4.319, 7.899, 0.576], [5.751, 4.096, 5.006], [2.893, 2.863, 12.358], [6.53, 3.892, 10.607], [3.488, 11.471, 5.772], [6.119, 10.91, 9.044], [13.694, 12.887, 12.673], [5.693, 10.986, 12.528], [4.295, 4.733, 11.481], [3.28, 3.759, 2.258], [9.377, 2.999, 9.026]], "Ge": [[11.343, 10.649, 2.984], [10.398, 7.623, 12.323], [11.762, 2.566, 1.862], [10.273, 5.154, 11.877], [1.765, 4.054, 0.329], [4.408, 1.634, 6.071], [6.512, 5.461, 8.611], [0.512, 12.679, 1.084], [6.267, 9.502, 0.567], [5.719, 10.689, 6.498], [3.568, 13.405, 7.347], [8.859, 9.39, 11.243], [5.711, 1.977, 9.258], [0.291, 0.803, 6.267], [13.876, 7.202, 8.811], [3.126, 10.956, 12.539], [1.953, 3.991, 7.041], [12.769, 12.701, 2.963], [5.22, 5.784, 13.567], [3.079, 0.736, 13.687], [8.001, 13.392, 7.397], [3.974, 12.088, 1.885], [0.849, 8.966, 6.097], [11.618, 9.033, 4.858], [10.859, 1.277, 8.217], [8.195, 4.169, 12.862], [6.162, 5.483, 2.972], [10.352, 7.637, 0.936], [0.005, 2.359, 0.708], [13.713, 6.261, 12.189], [11.194, 1.676, 11.638], [9.821, 8.155, 8.094], [8.836, 9.657, 0.747], [9.57, 2.971, 0.714], [9.429, 4.293, 3.851], [4.023, 7.549, 6.819], [1.44, 1.602, 10.369]], "Se": [[4.464, 6.652, 8.967], [3.455, 2.707, 8.774], [5.774, 10.766, 2.579], [1.121, 9.301, 3.792], [1.789, 2.313, 5.166], [0.682, 6.602, 6.553], [8.439, 2.366, 2.8], [5.107, 13.687, 0.459], [13.802, 12.685, 5.148], [7.395, 6.532, 13.018], [12.199, 4.898, 13.386], [1.451, 6.39, 13.911], [12.723, 9.884, 6.845], [10.136, 13.795, 6.48], [9.769, 10.286, 9.169], [0.887, 5.463, 10.223], [8.393, 6.232, 2.71], [12.663, 8.325, 11.627], [6.113, 8.432, 5.973], [11.177, 0.494, 2.958], [6.869, 1.614, 7.141], [11.833, 4.346, 3.432], [8.33, 6.794, 9.477], [5.276, 0.554, 4.017], [9.47, 1.006, 13.15], [11.43, 13.801, 10.043], [1.239, 13.538, 8.127], [9.124, 11.298, 2.489], [9.24, 11.16, 12.803], [12.701, 2.407, 7.127], [2.558, 8.964, 11.216], [7.576, 11.844, 5.651]]}}, "run_times": ["melt and quench on a learned NEP in LAMMPS, and an anneal on PET-MAD-S 1.6, 6 runs (97 to 103 atoms): 783 to 1,622 s each on 4 vCPUs (AMD EPYC, Intel Xeon).", "r²SCAN+rVV10 relaxation in VASP, 6 runs (97 to 103 atoms): 679 to 1,592 s each on 16 vCPUs (AMD EPYC, Intel Xeon).", "r²SCAN response to a field in VASP, with no result: 4,058 s on 16 vCPUs (Intel Xeon).", "r²SCAN+rVV10 elastic constants in VASP, 6 runs (97 to 103 atoms): 664 to 1,262 s each on 16 vCPUs (AMD EPYC, Intel Xeon).", "HSE06 levels in VASP, 4 runs (97 to 103 atoms): 158 to 202 s each on 16 vCPUs (AMD EPYC, Intel Xeon).", "r²SCAN optical spectrum in VASP, 4 runs (97 to 103 atoms): 388 to 799 s each on 16 vCPUs (AMD EPYC, Intel Xeon).", "r²SCAN response to a field in VASP, 3 runs (97 to 103 atoms): 2,618 to 3,040 s each on 16 vCPUs (AMD EPYC).", "r²SCAN+rVV10 force constants in VASP, 3 runs (97 to 103 atoms): 459 to 883 s each on 16 vCPUs (AMD EPYC, Intel Xeon)."]}